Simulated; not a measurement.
{"property": "core-level binding energies and their shifts (XPS)", "surface": "fluorinated wurtzite ZnO(10-10), with 11.9 F per nm²", "species": "SiH2Cl2 (dichlorosilane), after a reaction on the surface. It is split into ClFH2Si (with F from the slab, with no bond to the surface) and Cl (bonded to the surface's Zn). Within the adsorbate 1 Si–Cl bond opened. Within the slab 2 Zn–F bonds opened.", "structure_from": "r²SCAN+rVV10 in our DFT code relaxed it, after a search with a learned potential. That search was for the whole adsorbate and met this product on the way, so other products may lie lower, and the barrier to it wasn't calculated. In that functional it lies at -1.51 eV from the clean slab and the free adsorbate.", "series": ["Core levels of the products of the adsorption of the chlorosilanes on fluorinated wurtzite ZnO(10-10), with 11.9 F per nm², changing the number of Cl", "Core levels of the products of the adsorption of the disubstituted silanes, SiH2X2, on fluorinated wurtzite ZnO(10-10), with 11.9 F per nm², changing the group X", "Core levels of the products of the adsorption of SiH2Cl2 on fluorinated crystalline oxides, changing the oxide", "Core levels of the products of the adsorption of SiH2Cl2 on wurtzite ZnO(10-10), changing how the surface is ended"], "slab": "The slab was cut from the bulk crystal, with 4 bilayers, of which the lowest 2 are held. Some of the top layer's O were each exchanged for two F, at places that were sought with the learned potential PET-MAD and ranked in r²SCAN+rVV10. That layer is an oxyfluoride, with about a quarter of the F below the surface. Its back has the same ending, which is held too. Here its cell has 32 F, 64 Zn, 48 O, Si, 2 H and 2 Cl in all, on 1.34 nm², which makes 0.75 of the added species per nm². The clean face is metastable, as a rearranged form of a slab of 144 atoms lies about 1.6 eV lower in r²SCAN+rVV10.", "definition": "A binding energy is the energy that takes one electron out of that atom's core shell, with the other electrons relaxed and the nuclei held, as in the main line of an X-ray photoelectron spectrum (XPS). It counts from the clean face's vacuum level, with the substrate's own lines held where they are on the clean face, as spectra are aligned in practice. A measured spectrum counts from the sample's Fermi level, and so lies several eV lower, so it's the distances between the lines here, the substrate's included, that compare with one. A shift is this line less the other, so that a positive one is a higher binding energy. Its initial-state part is the change in the depth of the shell's Kohn–Sham level without a hole, and its final-state part is the rest, which is negative where the hole is better screened. Satellites, multiplets and vibrations are left out.", "method": "Plane-wave PAW DFT in VASP 6.6.1, in r²SCAN, HSE06 and PBEsol, all on that one structure, with a cutoff of 450 eV, real-space projectors, Gaussian smearing of 0.05 eV, the Γ point, and the Coulomb kernel cut off across the vacuum. The PAW files are F, Zn, O, Si_GW, H and Cl_GW. Each energy is the difference of two self-consistent total energies, with and without the hole (ΔSCF). The hole is spherical and has no spin, and the rest of the core is frozen. The runs have no spin. The electron leaves the slab. Our own classical correction turns the thin slab, with a hole in every cell, into a thick solid with one hole. It treats the hole as a charge in a layered dielectric (after Komsa and Pasquarello, Phys. Rev. Lett. 110, 095505, 2013), whose permittivity is the slab's own answer to a field in r²SCAN. With a hole the bands' fillings are held, with few or no empty bands, so VASP's warnings of too few bands and of their order are expected. The energy is minimised until a step gains under 3 meV, or for at most 16 steps (twice, if those still gain over 30), in PBEsol from the ground state's orbitals, and then in each other functional from the last one's. That aims at the state which grows out of the ground state, though where the hole pulls an empty level down, electrons can drift into it. Charges are Bader's, from critic2, and count the hole's own. They're only a rough guide to a shift, since a hole makes its atom's basin swell, and the border between two atoms of one element moves easily. So a species' gain of Bader electrons overstates what the hole draws from the slab, most of all where its atom is bonded to the surface. A bond here is a distance within about 0.4 Å of the sum of two covalent radii. For H that is 0.3 Å, so a line's fragment may be named without an H that bridges to the surface.", "scale": "The calculation gives only differences, so each functional is made to match one measured line of each element, which no shift depends on: Si 2p3/2 at 107.1 eV in SiH4 gas (our estimate from the 107.3 eV that Ozaki et al., 2016 give for Si 2p, which we take for the doublet's centre); Cl 2p3/2 at 207.39 eV in HCl gas (as given by Beach, 1985); Zn 2p3/2 at 1021.8 eV from the Fermi level in zinc (as given by the X-Ray Data Booklet), with HSE06 made to match r²SCAN on ZnMe2 gas instead; F 1s at 694.31 eV in HF gas (as given by Beach, 1985); O 1s at 539.9 eV in H2O gas (as given by Ozaki et al., 2016). ", "known_errors": "Our lab check was on OH, water and small molecules on oxides, half of them on TiO₂. r²SCAN missed 14 measured shifts between two lines of one element in one sample by 0.30 eV on average, or 11% of their mean size (HSE06 by 0.31 eV and PBEsol by 0.29 eV), and by 1.1 at most, and had the right sign in 14 of the 14 of 0.2 eV or more. It missed 4 distances between lines of unlike elements by 0.34 eV on average, or 0.16% (HSE06 by 0.26 eV and PBEsol by 0.53 eV), and by 0.5 at most. That met our own marks. It had no case like this one, with such a species on this sort of substrate, so these values' errors may be larger. The scale of Zn is set in a metallic crystal, and carries over to other materials less well. On such scales r²SCAN's binding energies of gases were off from measurements by -0.1 to +0.1 eV for Sn, -1.2 to -0.3 eV for Ti, -1.1 to -0.3 eV for Cr, +0.3 to +0.4 eV for Fe and +0.2 to +0.9 eV for Co (at most 0.3%), and no other element was tested. A distance between such a line and another element's has that error too, and shifts between like compounds should be surer. On the molecules by which we chose the PAW files, r²SCAN's shifts differed on average from those of all-electron PySCF, whose whole core relaxes, by 0.18 eV for Si (7%; 6 molecules; 0.11 eV in the final-state part alone), 0.09 eV for Cl (3%; 7 molecules; 0.03 eV in the final-state part alone), 0.14 eV for Zn (6%; 3 molecules; 0.29 eV in the final-state part alone), 0.03 eV for F (3%; 8 molecules; 0.01 eV in the final-state part alone) and 0.03 eV for O (2%; 8 molecules; 0.05 eV in the final-state part alone). In tests on a few insulators and semiconductors, a line moved by 0.03 eV on average and 0.16 at most with the holes twice as far apart, at the same coverage (21 holes, in PBEsol); by 0.03 eV on average and 0.10 at most with a thicker slab (9 holes, in PBEsol); by 0.01 eV on average and 0.08 at most with a finer k-mesh (15 holes, in PBEsol); by 0.03 eV on average and 0.13 at most with a cutoff of 600 eV and exact projectors (9 holes, in r²SCAN). Between our thin slabs of one compound, the distance of the substrate's own lines from each other varies by up to about 0.4 eV (0.7 in SrTiO₃). No shift of a surface species from a free molecule was checked against measurements, and such a one also has the error of the face's vacuum level. The lines are for this coverage, and include the field of the species in the other cells. In three PBEsol tests outside metals, a quarter of the coverage moved a line by 0.14 to 0.37 eV, or 14 to 27% of the species' change to the vacuum level. A line also depends on its structure: bonds 0.02 Å shorter moved one molecule's Hf 4f by 0.22 eV.", "substrate": {"about": "Its own lines are of a hole on one atom near the clean slab's middle, which is only 6 Å under its outermost atoms, moved by their initial-state shifts to the mean of that element's atoms there.", "binding_energy_eV": {"Zn 2p3/2": {"r²SCAN": 1027.9, "HSE06": 1028.14, "PBEsol": 1027.7}, "O 1s": {"r²SCAN": 537.17, "HSE06": 537.24, "PBEsol": 537.19}}, "standard_deviation_of_those_atoms'_levels_in_r²SCAN_eV": {"Zn": 0.08, "O": 0.09}, "electronic_permittivity_in_the_slab's_middle_in_r²SCAN": 4.3, "change_of_the_vacuum_level_from_the_clean_face's_in_r²SCAN_eV": -0.35}, "lines": [{"line": "Si 2p3/2", "atom": "Si1", "which_is": "Si in ClH2Si, bonded to 2 H and Cl, and to F of the surface", "atoms_like_it_with_itself": 1, "bond_lengths_ang": {"H": [1.47, 1.47], "Cl": [2.02], "surface F": [1.62]}, "height_over_the_clean_face's_outermost_heavy_atom_ang": 1.7, "binding_energy_eV": {"r²SCAN": 108.91, "HSE06": 109.04, "PBEsol": 108.65}, "shifts": [{"from": "free SiH2Cl2's Si bonded to 2 H and 2 Cl", "eV": {"r²SCAN": 0.06, "HSE06": 0.16, "PBEsol": -0.08}, "initial-state_part_in_r²SCAN_eV": 0.71, "final-state_part_in_r²SCAN_eV": -0.65}], "in_r²SCAN": {"bader_charge_without_and_with_the_hole_e": [2.86, 2.27], "species'_gain_of_bader_electrons_with_the_hole": 0.22, "correction_for_the_hole's_images_already_included_eV": 3.07}}, {"line": "Cl 2p3/2", "atom": "Cl2", "which_is": "Cl, bonded to 2 Zn of the surface", "atoms_like_it_with_itself": 1, "bond_lengths_ang": {"surface Zn": [2.3, 2.31]}, "height_over_the_clean_face's_outermost_heavy_atom_ang": 0.4, "binding_energy_eV": {"r²SCAN": 205.39, "HSE06": 205.47, "PBEsol": 205.34}, "shifts": [{"from": "free SiH2Cl2's Cl bonded to Si", "eV": {"r²SCAN": -1.06, "HSE06": -0.97, "PBEsol": -1.12}, "initial-state_part_in_r²SCAN_eV": 0.6, "final-state_part_in_r²SCAN_eV": -1.66}], "in_r²SCAN": {"bader_charge_without_and_with_the_hole_e": [-0.59, 0.08], "species'_gain_of_bader_electrons_with_the_hole": 0.31, "correction_for_the_hole's_images_already_included_eV": 2.76}}, {"line": "Cl 2p3/2", "atom": "Cl3", "which_is": "Cl in ClH2Si, bonded to Si", "atoms_like_it_with_itself": 1, "bond_lengths_ang": {"Si": [2.02]}, "height_over_the_clean_face's_outermost_heavy_atom_ang": 2.5, "binding_energy_eV": {"r²SCAN": 206.23, "HSE06": 206.3, "PBEsol": 206.13}, "shifts": [{"from": "free SiH2Cl2's Cl bonded to Si", "eV": {"r²SCAN": -0.22, "HSE06": -0.14, "PBEsol": -0.33}, "initial-state_part_in_r²SCAN_eV": 0.54, "final-state_part_in_r²SCAN_eV": -0.76}], "in_r²SCAN": {"bader_charge_without_and_with_the_hole_e": [-0.74, 0.06], "species'_gain_of_bader_electrons_with_the_hole": 0.11, "correction_for_the_hole's_images_already_included_eV": 3.15}}, {"line": "Zn 2p3/2", "atom": "Zn4", "which_is": "surface Zn bonded to 3 F and O, and to Cl of the species", "atoms_like_it_with_itself": 1, "bond_lengths_ang": {"F": [1.94, 2.05, 2.17], "O": [2.02], "species Cl": [2.31]}, "height_over_the_clean_face's_outermost_heavy_atom_ang": -1.4, "binding_energy_eV": {"r²SCAN": 1028.76, "HSE06": 1028.98, "PBEsol": 1028.47}, "shifts": [{"from": "the substrate's own line", "eV": {"r²SCAN": 0.86, "HSE06": 0.85, "PBEsol": 0.77}, "initial-state_part_in_r²SCAN_eV": 0.2, "final-state_part_in_r²SCAN_eV": 0.66}], "in_r²SCAN": {"bader_charge_without_and_with_the_hole_e": [1.38, 1.97], "correction_for_the_hole's_images_already_included_eV": 2.6}}, {"line": "F 1s", "atom": "F5", "which_is": "surface F bonded to Si of the species", "atoms_like_it_with_itself": 1, "bond_lengths_ang": {"species Si": [1.62]}, "height_over_the_clean_face's_outermost_heavy_atom_ang": 0.1, "binding_energy_eV": {"r²SCAN": 692.99, "HSE06": 692.99, "PBEsol": 692.76}, "in_r²SCAN": {"bader_charge_without_and_with_the_hole_e": [-0.86, -0.06], "correction_for_the_hole's_images_already_included_eV": 2.89}}, {"line": "Zn 2p3/2", "atom": "Zn6", "which_is": "surface Zn bonded to 2 O and F, and to Cl of the species", "atoms_like_it_with_itself": 1, "bond_lengths_ang": {"O": [1.9, 2.08], "F": [1.96], "species Cl": [2.3]}, "height_over_the_clean_face's_outermost_heavy_atom_ang": -1.2, "binding_energy_eV": {"r²SCAN": 1028.25, "HSE06": 1028.46, "PBEsol": 1028.04}, "shifts": [{"from": "the substrate's own line", "eV": {"r²SCAN": 0.35, "HSE06": 0.32, "PBEsol": 0.34}, "initial-state_part_in_r²SCAN_eV": -0.11, "final-state_part_in_r²SCAN_eV": 0.46}], "in_r²SCAN": {"bader_charge_without_and_with_the_hole_e": [1.32, 1.9], "correction_for_the_hole's_images_already_included_eV": 2.61}}], "agreement_of_the_functionals": {"shifts_whose_sign_they_agree_on": 4, "shifts_whose_sign_they_disagree_on": 0, "other_shifts_within_0.1_eV_of_zero_in_one_or_more": 1, "their_mean_span": "0.14 eV, or 27% of the shifts' mean size"}, "clean_face's_top_atoms'_binding_energies_in_r²SCAN_eV": ["F bonded to 2 Zn, 0.0 Å deep: 690.70", "Zn bonded to 2 O and 2 F, 1.2 Å deep: 1028.17", "F bonded to 3 Zn, 1.9 Å deep: 691.98", "Zn bonded to 3 F and O, 1.4 Å deep: 1028.73", "Zn bonded to 3 O and F, 2.6 Å deep: 1027.94", "F bonded to 2 Zn, 0.6 Å deep: 691.15"], "structure": {"about": "In Å, with z along the outward normal. The atoms with lines are numbered, and the rest of the species and the slab's nearest atoms follow.", "cell_ang": [[12.903, 0.0, 0.0], [0.0, 10.392, 0.0], [0.0, 0.0, 26.0]], "atoms": ["Si1 0.00 0.00 0.00", "Cl2 -0.97 -3.25 -1.22", "Cl3 0.85 1.63 0.84", "Zn4 0.42 -3.25 -3.06", "F5 0.31 0.02 -1.59", "Zn6 -2.56 -2.94 -2.85", "H -1.46 0.02 0.16", "H 0.67 -1.20 0.52", "O -2.78 -1.14 -3.42", "F 2.18 -3.42 -2.25", "F -4.35 -3.41 -2.22", "O -1.18 -3.67 -4.21", "F 0.46 -1.35 -3.81", "F 1.71 -3.91 -4.67", "Zn 0.38 1.99 -2.94", "F -1.05 2.31 -1.64", "F 2.17 1.93 -2.23", "F -4.68 -3.84 -4.66", "Zn -1.29 -0.40 -4.29", "Zn -1.31 -5.60 -4.29", "F 0.44 -6.40 -3.61", "Zn -4.26 -0.61 -4.39", "O -1.15 1.52 -4.18", "Zn 2.18 -5.85 -4.38", "Zn -1.20 -3.04 -6.06", "O -2.82 -6.31 -3.45", "Zn 2.20 -0.63 -4.40", "Zn -6.06 -3.16 -3.02", "Zn 3.94 -2.90 -2.84", "F 1.72 1.30 -4.64"]}, "run_times": ["the ground state of a slab in VASP, in PBEsol and then r²SCAN and then HSE06, with its answer to a field (149 atoms): 4,793 s on 16 vCPUs (AMD EPYC).", "a core hole of a slab in VASP, in PBEsol and then r²SCAN and then HSE06, 6 runs (149 atoms): 1,844 to 3,373 s each on 16 vCPUs (AMD EPYC, Intel Xeon)."]}